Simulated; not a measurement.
{"formula": "Rb2Se", "space_group": "Pnma", "property": "spin–orbit splittings at the band edges", "method": {"name": "r²SCAN with spin–orbit coupling", "program": "dft", "known_error": "In our tests on 11 semiconductors with no atom heavier than tellurium, r²SCAN's split-off energies were typically 5% under the measured ones (in Carrier and Wei, arXiv:cond-mat/0403409), while its gaps are usually too narrow, and its spin splittings have had only one test against measurement (Sakano et al., arXiv:1205.3005)."}, "notes": ["The bands, and so the gap, were made self-consistent with spin–orbit coupling, with no atom moved.", "The crystal has an inversion, which with time reversal keeps every level twofold, so no band's spins are split.", "The remaining notes are on the crystal's structure and ground state.", "The gap in r²SCAN+rVV10 is typically 20 to 30% too narrow, by our tests."], "values": {"r²SCAN_gap_without_the_coupling_eV": 2.39, "r²SCAN_gap_with_the_coupling_eV": 2.34, "valence_top_at": "Γ", "conduction_bottom_at": "Γ", "valence_spin_splitting_meV": 0, "valence_spin_splitting_coefficient_α_eV_Å": 0, "conduction_spin_splitting_meV": 0, "conduction_spin_splitting_coefficient_α_eV_Å": 0}, "structure": {"cell": {"a": 8.404, "b": 5.233, "c": 10.293}, "sites": [["Rb", "4c", 0.0272, 0.25, 0.1772], ["Rb", "4c", 0.1515, 0.25, 0.5734], ["Se", "4c", 0.2474, 0.25, 0.8876]], "relaxed_in": "r²SCAN+rVV10", "starting_structure": "a guess, made by putting other elements into another crystal's structure, and relaxing or resizing it with learned potentials"}, "ground_state": {"method": "r²SCAN+rVV10", "program": "dft", "energy_above_hull_meV_per_atom": 0, "magnetic_order": "none"}, "notes_on_the_results": {"notes": ["Without the coupling, neither edge is a threefold level that lies clear of the other bands, so no split-off energy is given."]}, "run_times": {"this_property": ["r²SCAN single point, 2 runs (12 atoms): 12 s (24 k-points) and 34 s (90 k-points) on 4 vCPUs (Intel Xeon).", "r²SCAN single point with band energies (12 atoms, 24 k-points, bands at 57 k-points): 15 s on 16 vCPUs (Intel Xeon).", "r²SCAN single point with band energies (12 atoms, 24 k-points, bands at 4 k-points): 19 s on 4 vCPUs (Intel Xeon).", "r²SCAN+SOC single point with band energies (12 atoms, 24 k-points, with a search for the band edges over many further k-points): 31 s on 16 vCPUs (Intel Xeon).", "Together these used 17 vCPU-minutes."]}}